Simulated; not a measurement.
{"formula": "CaRuO4", "space_group": "I4_1/amd", "property": "band gap and magnetic moments under pressure", "method": {"name": "r²SCAN, from cells of slightly less and more volume with the shape and atoms relaxed, at 0 K", "program": "dft", "known_error": "In our tests of r²SCAN on nine mostly stiff crystals without moments, the gap's dE/d ln V was on average 1.0 eV from the measured one and its dE/dP 7 meV per GPa, though a soft crystal's error per GPa can be many times that, and those tests say nothing of a magnet's slopes."}, "notes": ["The remaining notes are on the crystal's structure and ground state.", "r²SCAN can choose the wrong magnetic order, or give one to a crystal that really has none."], "caution": "Some of these results are doubtful; see the notes after them.", "structure": {"origin_choice": 2, "cell": {"a": 7.367, "c": 6.514}, "sites": [["Ca", "4a", 0, 0.75, 0.125], ["Ru", "4b", 0, 0.25, 0.375], ["O", "16h", 0, 0.0651, 0.2021]], "relaxed_in": "r²SCAN", "starting_structure": "a calculated one from the Alexandria database"}, "values": {"gap_slope_with_pressure_meV_per_GPa": -10.7, "gap_slope_with_log_volume_eV": 0.81, "least_direct_gap_slope_with_log_volume_eV": 0.32, "log_moment_slope_with_log_volume": 0.08, "hydrostatic_bulk_modulus_GPa": 75.9}, "ground_state": {"method": "r²SCAN", "program": "dft", "energy_above_hull_meV_per_atom": 57, "band_gap_eV": 1.16, "magnetic_order": "antiferromagnetic"}, "notes_on_the_results": {"notes": ["With 2% less and more volume (steps of 0.02 in ln V), and the shape and atoms relaxed, in the same magnetic order, the pressure changes by +1.62 and −1.42 GPa, which is a bulk modulus of 75.9 GPa. Each 1% of volume changes a by 0.40% and c by 0.21%.", "The r²SCAN gap changes by −17 meV when squeezed and by +16 meV when stretched, so dE/d ln V is 0.81 eV and dE/dP is −10.7 meV per GPa.", "The least direct gap changes by −6 meV when squeezed and by +7 meV when stretched, so its dE/d ln V is 0.32 eV and its dE/dP is −4.2 meV per GPa.", "The integral of the spin density's size, which is 0.34 μB per atom, changes by −0.17% when squeezed and by +0.17% when stretched, so d ln m/d ln V is 0.08.", "A slope of under 1 eV in the volume is within the method's error, so even its sign is unsure.", "The remaining notes are on the crystal's structure and ground state.", "Another structure of this formula, one from OQMD in space group Pbcn, lies 53 meV per atom below the crystal.", "Without a U, the gap in r²SCAN of a compound with moments on an open d shell can be several times too narrow.", "The ground state leaves out spin–orbit coupling, which is strong on Ru, and can change or remove the moments, and with them the order and any gap."]}, "run_times": {"this_property": ["r²SCAN relaxation in a fixed cell, 5 runs (12 atoms, 6×6×6 k-mesh, spin-polarised): from 10 s (1 step) to 21 s (3 steps) on 16 vCPUs (AMD EPYC), summing to 84 s.", "r²SCAN single point with band energies, 3 runs (12 atoms, 6×6×6 k-mesh, bands at 38 k-points, spin-polarised): 13 to 17 s each on 16 vCPUs (AMD EPYC), summing to 43 s.", "Together these used 34 vCPU-minutes."]}}